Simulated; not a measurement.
{"formula": "PrGdZn2As2O2", "space_group": "P4mm", "property": "relaxed structure and formation energy", "method": {"name": "r²SCAN", "program": "our DFT code", "known_error": "On compounds of trivalent lanthanides with 4f in the core in our tests, it missed measured volumes by 1.5% and five formation enthalpies by 0.1 eV per atom on average. Its competing phases and elements may have used any of our builds. Put on one zero, their energies agreed within 0.13 meV per atom in nine of ten, but about one magnetic run in fifty ended in another state."}, "notes": ["A learned potential took the relaxation's first steps, and DFT finished it. No distortion of lower symmetry was looked for, except any that an order of spins or orbitals brings, so the crystal may be unstable against one.", "The hull is built from a list of measured and predicted phases of these elements, in the same method. Most of those were relaxed by a learned potential and then loosely by DFT, which in a few left the potential's cell as it was.", "A label such as As1 counts that element's sites, in the structure's order.", "Our list of phases has no other structure of this formula, so none was compared.", "Pr is calculated as trivalent, with its 4f electrons held in the core, so their moment and levels are left out. Its PAW file is pslibrary's, regenerated with an added f projector that was set by agreement with VASP.", "Holding 4f in the core leaves false steps in formation energy from one lanthanide to the next. In our tests against measurement, and relative to La₂O₃, the sesquioxides in plain r²SCAN are bound too weakly by 0.4 eV for each Pr, 0.25 for Nd and 0.1 for Sm, and too strongly by up to 0.1 for Tb to Er and 0.2 for Tm. Gd's and Lu's, with 4f in the valence, are 0.15 and 0.2 too weak on that scale. The steps are smaller in alloys. The energy above the hull mostly cancels these steps. A frozen 4f shell overstates the lanthanides' contraction. In our r²SCAN tests against measured cells, insulators' volumes were typically 2% too large with Pr or Nd and 1 to 2% too small with Dy to Tm, against 0.5% too large with Y, La or Lu. Pr's filled 4f level can really lie above the anions' bands, and narrow the gap greatly. Pr₂O₃'s measured optical gap is 3.9 eV (quoted by Boust et al., arXiv:2110.00400), while in our test HSE06 gave 5.3 with Pr's 4f shell frozen.", "Its gap is called direct or indirect in the zone of the magnetic cell, which is twice as large as the crystal's primitive cell and folds its bands.", "The gap in r²SCAN is typically 20 to 30% too narrow, by our tests.", "r²SCAN can choose the wrong magnetic order, or give one to a crystal that really has none."], "values": {"formation_energy_eV_per_atom": -1.985, "energy_above_hull_meV_per_atom": 2, "band_gap_eV": 1.25, "gap_is_direct": true, "least_direct_gap_eV": 1.25, "density_g_per_cm3": 6.98, "volume_Å3_per_atom": 18.17, "magnetic_order_without_the_4f_moments_of_Pr": "antiferromagnetic", "kind_of_order_is_decided_in_this_method": true, "net_moment_without_the_4f_moments_of_Pr_μB_per_formula_unit": 0.0, "dimensions_of_bonding": 3, "is_polar": true, "nearest_neighbours_Å": {"Gd–O": 2.28, "Pr–O": 2.37, "Zn–As": 2.54}, "neighbours": {"Pr": "4 O at 2.37 Å and 4 As at 3.33 Å [PrO₄As₄ square antiprism]", "Gd": "4 O at 2.28 Å and 4 As at 3.36 Å", "Zn": "4 As (2 at 2.54 and 2 at 2.56 Å) and 4 Zn at 2.84 Å [ZnAs₄ tetrahedron, angles 104 to 112°]", "As1": "4 Zn at 2.54 Å and 4 Gd at 3.36 Å", "As2": "4 Zn at 2.56 Å and 4 Pr at 3.33 Å", "O": "2 Gd at 2.28 Å and 2 Pr at 2.37 Å"}, "shortest_distances_of_other_pairs_Å": {"Pr–Gd": 3.67, "Pr–Zn": 3.89, "Gd–Zn": 3.91}, "lowest_mixture_of_other_formulas": [{"formula": "GdZnAsO", "space_group": "P4/nmm", "share_of_atoms": 0.5, "formation_energy_eV_per_atom": -2.002, "structure_is_from": "the Materials Project"}, {"formula": "PrZnAsO", "space_group": "P4/nmm", "share_of_atoms": 0.5, "formation_energy_eV_per_atom": -1.974, "structure_is_by_analogy": true}], "energy_above_that_mixture_meV_per_atom": 2}, "structure": {"cell": {"a": 4.016, "c": 9.011}, "sites": [["Pr", "1a", 0, 0, 0], ["Gd", "1b", 0.5, 0.5, 0.2585], ["Zn", "2c", 0.5, 0, 0.6308], ["As", "1a", 0, 0, 0.458], ["As", "1b", 0.5, 0.5, 0.8064], ["O", "2c", 0.5, 0, 0.1389]], "relaxed_in": "r²SCAN", "before_relaxation": {"source": "a calculated one from the Open Quantum Materials Database", "space_group": "P4mm", "cell": {"a": 4.02, "c": 8.983}, "sites": [["Pr", "1a", 0, 0, 0], ["Gd", "1b", 0.5, 0.5, 0.2582], ["Zn", "2c", 0.5, 0, 0.6321], ["As", "1a", 0, 0, 0.4549], ["As", "1b", 0.5, 0.5, 0.8115], ["O", "2c", 0.5, 0, 0.1391]]}}, "notes_on_the_results": {"notes": ["Through its 4 As and 4 O, Pr shares faces with 4 Pr, edges with 4 Gd and 4 Zn, and corners with 4 Pr and 8 Zn. Through its 4 As and 4 O, Gd shares faces with 4 Gd, edges with 4 Pr and 4 Zn, and corners with 4 Gd and 8 Zn. Through its 4 As, Zn shares edges with 2 Pr, 2 Gd and 4 Zn, and corners with 4 Pr, 4 Gd and 4 Zn (Zn–As–Zn 104°).", "The formation energy is relative to double hcp Pr, ferromagnetic hcp Gd, hcp Zn, black As (not its usual form) and O₂ molecules."]}, "run_times": {"relaxation_and_ground_state": ["The learned potential PET-OMat, first guess at the structure, which DFT may not use (8 atoms): 8 s on 4 vCPUs (AMD EPYC).", "Our DFT code, r²SCAN single point, 9 runs (spin-polarised): from 18 s (8 atoms, 64 k-points, light settings) to 76 s (16 atoms, 128 k-points) on 4 vCPUs (Intel Xeon), summing to 5.5 min.", "Our DFT code, r²SCAN relaxation (8 atoms, 64 k-points, spin-polarised, 6 steps): 57 s on 4 vCPUs (Intel Xeon).", "Our DFT code, r²SCAN single point with band energies (16 atoms, 128 k-points, bands at 43 k-points, spin-polarised): 67 s on 16 vCPUs (Intel Xeon).", "Our DFT code, r²SCAN single point with band energies (16 atoms, 128 k-points, bands at 3 k-points, spin-polarised): 88 s on 4 vCPUs (Intel Xeon).", "Together these used 50 vCPU-minutes."]}}